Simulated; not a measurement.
{"formula": "ZrCrAl", "space_group": "Imma", "property": "relaxed structure and formation energy", "method": {"name": "r²SCAN", "program": "dft", "known_error": "On magnetic metals in our tests, it missed measured formation enthalpies by 0.08 eV per atom and volumes by 2% on average. Its competing phases and elements may have used any of our builds. Put on one zero, their energies agreed within 0.13 meV per atom in nine of ten, but about one magnetic run in fifty ended in another state."}, "notes": ["A learned potential took the relaxation's first steps, and DFT finished it. No distortion of lower symmetry was looked for, except any that an order of spins or orbitals brings, so the crystal may be unstable against one.", "The hull is built from a list of measured and predicted phases of these elements, in the same method. Most of those were relaxed by a learned potential and then loosely by DFT, which in a few left the potential's cell as it was.", "In our tests the cohesive energies of 22 transition metals missed by 0.4 eV per atom on average, and a compound carries its elements' errors in proportion.", "The states at the Fermi level are averaged over about 0.1 eV.", "The formation energy is relative to ω-Zr (lower in r²SCAN than its usual form), antiferromagnetic bcc Cr and fcc Al.", "r²SCAN puts the magnetic metals Cr, Fe and Co too low in energy beside many of their compounds, so one that has been made can seem unstable, most of all where that element is among its competing phases. In our tests, the formation energies of CoSb, Co₂P, Zr₂Co, HfCo₂, FeGe, FeSi and Cr₃Si lay about 0.1 to 0.2 eV per atom above measured ones, but those of Pt's alloys with Cr or Fe (CrPt₃, FePt, FePt₃ and Fe₃Pt) lay about as far below.", "r²SCAN can give a metal moments that are too large, or that the real one lacks, and can choose the wrong order.", "r²SCAN's large moments on Cr made several metals' volumes over 5% too large in our tests."], "caution": "Some of these results are doubtful; see the notes after them.", "structure": {"cell": {"a": 5.238, "b": 5.416, "c": 7.467}, "sites": [["Zr", "4e", 0, 0.25, 0.6245], ["Cr", "4c", 0.25, 0.25, 0.25], ["Al", "4a", 0, 0, 0]], "relaxed_in": "r²SCAN", "before_relaxation": {"source": "a guess, made by putting other elements into a known structure and scaling its cell", "space_group": "Imma", "cell": {"a": 5.247, "b": 5.248, "c": 7.202}, "sites": [["Zr", "4e", 0, 0.25, 0.6148], ["Cr", "4c", 0.25, 0.25, 0.25], ["Al", "4a", 0, 0, 0]]}}, "values": {"formation_energy_eV_per_atom": -0.301, "energy_above_hull_meV_per_atom": 60, "cohesive_energy_eV_per_atom": 4.56, "band_gap_eV": 0.0, "states_at_fermi_level_per_eV_per_atom": 0.58, "unenhanced_sommerfeld_coefficient_mJ_per_K2_per_mol_of_atoms": 1.37, "density_g_per_cm3": 5.34, "volume_Å3_per_atom": 17.65, "magnetic_order": "ferrimagnetic", "kind_of_order_is_decided_in_this_method": true, "net_moment_μB_per_formula_unit": 1.0, "dimensions_of_bonding": 3, "is_polar": false, "nearest_neighbours_Å": {"Cr–Cr": 2.62, "Cr–Al": 2.65, "Zr–Cr": 3.09}, "neighbours": {"Zr": "6 Cr (2 at 3.09 and 4 at 3.15 Å), 6 Al (4 at 3.09 and 2 at 3.11 Å) and 4 Zr (2 at 3.22 and 2 at 3.28 Å)", "Cr": "2 Cr at 2.62 Å, 4 Al at 2.65 Å and 6 Zr (2 at 3.09 and 4 at 3.15 Å) [icosahedron]", "Al": "4 Cr at 2.65 Å, 2 Al at 2.71 Å and 6 Zr (4 at 3.09 and 2 at 3.11 Å) [icosahedron]"}, "lowest_mixture_of_other_formulas": [{"formula": "Zr6Al7", "space_group": "R-3m", "share_of_atoms": 0.433, "formation_energy_eV_per_atom": -0.558, "structure_is_by_analogy": true}, {"formula": "Cr", "share_of_atoms": 0.333}, {"formula": "Zr4Al3", "space_group": "P6/mmm", "share_of_atoms": 0.233, "formation_energy_eV_per_atom": -0.512, "structure_is_from": "the Materials Project"}], "energy_above_that_mixture_meV_per_atom": 60}, "notes_on_the_results": {"notes": ["Another structure of this formula, one from the Materials Project in space group Amm2, lies 24 meV per atom above the crystal.", "In its magnetic order, a distortion shifts atoms by up to 0.05 Å, which is averaged out in the structure that is given."]}, "run_times": {"relaxation_and_ground_state": ["The learned potential PET-OMat, first guess at the structure, which DFT may not use (6 atoms): 11 s on 4 vCPUs (AMD EPYC).", "r²SCAN single point, 4 runs (6 atoms, spin-polarised): from 27 s (432 k-points, light settings) to 79 s (108 k-points) on 4 vCPUs (AMD EPYC), summing to 2.7 min.", "r²SCAN relaxation, 7 runs (spin-polarised): from 10 s (6 atoms, 7×7×7 k-mesh, 4 steps) to 82 s (24 atoms, 96 k-points, 7 steps) on 16 vCPUs (AMD EPYC), summing to 3.5 min.", "r²SCAN single point, 4 runs (6 atoms, spin-polarised, light settings): from 7 s to 15 s (both of those: 432 k-points) on 4 vCPUs (AMD EPYC), summing to 44 s.", "r²SCAN single point, 18 runs (spin-polarised): from 9 s (12 atoms, 216 k-points, light settings) to 37 s (24 atoms, 128 k-points, light settings) on 16 vCPUs (AMD EPYC), summing to 5.2 min.", "r²SCAN single point with band energies (12 atoms, 420 k-points, bands at 205 k-points, spin-polarised): 29 s on 16 vCPUs (AMD EPYC).", "Together these used 2.7 vCPU-hours."]}}